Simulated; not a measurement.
{"formula": "Gd2Ir3Ge5", "space_group": "Ibam", "property": "Mössbauer parameters", "of": {"nucleus": "193Ir"}, "method": {"name": "r²SCAN", "program": "dft", "known_error": "These runs use the DFT code's usual PAW data, as the ground state did."}, "notes": ["The hyperfine field rests on the calculated magnetic order, leaves out its orbital and dipolar parts, which can be as large, and isn't given as a value. It has hardly been tested at this nucleus, and may be several times off.", "Spin–orbit coupling is left out, which can move the gradients at and beside Gd and Ir. In our tests it moved some heavy elements' by next to nothing, and Bi's in Bi₂Se₃ by over half.", "The gradients are those of the magnetic state, whose order, uneven filling of the orbitals or slight distortion can give a site a gradient or an asymmetry that the structure's symmetry forbids.", "Where the asymmetry is near 1, the signs and Vzz's axis say little.", "The line was fitted to shifts from −2.26 to +0.26 mm/s, so one outside that range may be further off.", "The remaining notes are on the crystal's structure and ground state.", "r²SCAN can choose the wrong magnetic order in a metal."], "caution": "The crystal's structure or ground state is in some doubt; see the notes after the results.", "values": {"sites": {"Ir1": {"isomer_shift_mm_per_s": -0.77, "quadrupole_splitting_mm_per_s": -2.75, "Vzz_1e21_V_per_m2": -15.7, "asymmetry": 0.94, "Vzz_axis": "along a", "contact_hyperfine_field_T": null}, "Ir2": {"isomer_shift_mm_per_s": 0.35, "quadrupole_splitting_mm_per_s": -1.12, "Vzz_1e21_V_per_m2": -6.77, "asymmetry": 0.67, "Vzz_axis": "at 38° to its shortest bond (to Ge)", "contact_hyperfine_field_T": null}}, "mean_isomer_shift_mm_per_s": -0.03}, "structure": {"cell": {"a": 10.201, "b": 11.777, "c": 6.02}, "sites": [["Gd", "8j", 0.2264, 0.3665, 0], ["Ir", "4a", 0, 0, 0.25], ["Ir", "8j", 0.1112, 0.6419, 0], ["Ge", "4b", 0.5, 0, 0.25], ["Ge", "8g", 0, 0.2241, 0.25], ["Ge", "8j", 0.1608, 0.0989, 0]], "relaxed_in": "r²SCAN", "starting_structure": "a calculated one from the Open Quantum Materials Database"}, "ground_state": {"method": "r²SCAN", "program": "dft", "energy_above_hull_meV_per_atom": 0, "magnetic_order": "antiferromagnetic", "kind_of_order_is_decided_in_this_method": false}, "notes_on_the_results": {"notes": ["The parameters are for atoms at rest. Velocities are for the γ ray of 73 keV. The splitting has the sign of eQVzz, for the ground level's tabulated quadrupole moment Q of +751 mb (Stone, IAEA, INDC(NDS)-0833, 2021). A site's number counts its element's sites in the structure's order.", "At Ir1 the calculation gives a contact hyperfine field of zero.", "At Ir2 the calculation gives a contact hyperfine field of size 1.0 T.", "By Löwdin's projections in the DFT code, Ir1's d orbitals hold 8.06 electrons, and dxy + dx²−y² − (dxz + dyz)/2 − dz² is −0.10, with z along the axis of Vzz; Ir2's d orbitals hold 8.10 electrons, and dxy + dx²−y² − (dxz + dyz)/2 − dz² is +0.05, with z along the axis of Vzz. These counts move charge from anions to cations, so they compare only between sites with like neighbours, and to about 0.03 electron. A positive imbalance makes Vzz more positive, but uneven p orbitals, which aren't counted, often outweigh it.", "The isomer shift is against Ir metal, from the density at the nucleus by a straight line that is fitted to the measured shifts of 7 sites. So few sites make the known error itself unsure, and five of them are complex ions, which we calculated in salts of our own choice.", "The remaining notes are on the crystal's structure and ground state.", "The magnetic order is undecided, since the lowest states are too close to rank with confidence."]}, "run_times": {"this_property": ["r²SCAN single point with electric field gradients (20 atoms, 540 k-points, spin-polarised): 12 min on 16 vCPUs (Intel Xeon).", "r²SCAN single point with electric field gradients on a coarser k-mesh as a check (20 atoms, 288 k-points, spin-polarised): 6.4 min on 16 vCPUs (Intel Xeon).", "r²SCAN single point (20 atoms, 288 k-points, spin-polarised): 3.5 min on 16 vCPUs (AMD EPYC).", "Together these used 5.9 vCPU-hours."]}}